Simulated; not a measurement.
{"formula": "Ca3In2As4", "space_group": "Pnnm", "property": "point defect", "of": {"defect": "La on Ca's site", "site": ["Ca", "4g", 0.2779, 0.1954, 0]}, "method": {"name": "r²SCAN+rVV10 supercell at one k-point, searched from several starting structures in PBEsol, corrected for its size, and set against HSE06's band edges", "program": "VASP 6.6.1, with our DFT code for the band edges and the permittivity, and pydefect 0.10.1 for the correction"}, "notes": ["Charges from +1 to −1 were calculated, in a supercell of 72 atoms whose images lie 10.9 Å apart. There, at one mean-value k-point, away from Γ, VASP relaxed twelve defect structures with PBEsol, and then, with r²SCAN+rVV10, the best at each charge that the defect held. A relaxation stops, often at its first step in the second functional, once it is predicted to gain under 4 meV more in the first or 8 meV in the second, and that gain is counted. One that runs out of steps may have up to 50 meV left. The size correction (after Kumagai and Oba) uses a static permittivity of 16 to 24 by axis. Of two sites it is on the one that is lowest at a charge of +1, by 0.09 eV in PBEsol. Its other charges were started only there, and on another site its levels may differ.", "Where La has a partly filled d or f shell, its levels are less sure, since r²SCAN misplaces such a shell.", "Only the nearest neighbours are listed, so longer bonds may be left out."], "caution": "Some of these results are doubtful; see the notes after them.", "structure": {"cell": {"a": 6.606, "b": 16.095, "c": 4.314}, "sites": [["Ca", "2a", 0, 0, 0], ["Ca", "4g", 0.2779, 0.1954, 0], ["In", "4g", 0.14, 0.4117, 0], ["As", "4g", 0.2289, 0.827, 0], ["As", "4g", 0.2576, 0.5708, 0]], "relaxed_in": "r²SCAN+rVV10", "starting_structure": "a calculated one from the Materials Project"}, "values": {"host_band_gap_eV": 0.88, "stable_charges": [1, 0], "transition_levels": [{"charges": "+1/0", "above_valence_band_eV": 0.87, "below_conduction_band_eV": 0.01, "kind": "shallow donor"}], "formation_energy_with_fermi_level_at_valence_band_top_eV": {"+1": 0.09, "0": 0.96}, "formation_energy_with_fermi_level_in_mid_gap_eV": 0.52}, "ground_state": {"method": "r²SCAN+rVV10", "program": "our DFT code", "energy_above_hull_meV_per_atom": 0, "magnetic_order": "none"}, "notes_on_the_results": {"notes": ["Aligned by the mean electrostatic potential, HSE06's valence-band top lies 0.13 eV below r²SCAN+rVV10's, and its conduction-band bottom 0.10 eV above r²SCAN+rVV10's, whose gap is 0.65 eV with the supercell's settings. Unless it is said below, a deep level stays put while those edges move, so its depth changes by that edge's shift.", "The level (+1/0) is shallow: no deeper state of its electron was found by a search that began in PBEsol, and a hydrogen-like model with a calculated band mass of 0.14 free-electron masses binds it by under 0.01 eV.", "At a charge of +1, it has 6 As at 2.99 to 3.39 Å and 1 In at 3.61 Å, where Ca had 6 As at 2.95 to 3.37 Å and 1 In at 3.60 Å.", "With the Fermi level at the valence-band top, the formation energy is 2.66 eV at a charge of −1. By these runs that charge is never stable, and in a larger cell the defect may not keep it.", "The remaining notes are on the crystal's structure and ground state.", "Learned potentials relaxed some other structures of this formula and put them higher, and DFT didn't calculate them, so one may still be lower.", "At its size, the gap in r²SCAN+rVV10 is typically 20 to 40% too narrow, by our tests, and can be under half the real one."], "on_the_method": {"known_error": "Twenty donors' levels were 0.15 eV from measured ones on average, but the seven deeper than 0.1 eV were 0.4 off and the worst 1.4; formation energies were 0.5 eV off for Schottky and Frenkel pairs, nearly all in halides, and a like calculation of neutral oxygen vacancies was 0.8 eV off."}}, "run_times": {"this_property": ["Our DFT code, r²SCAN single point, 2 runs (18 atoms): 15 s (24 k-points) and 22 s (84 k-points) on 4 vCPUs (AMD EPYC).", "Our DFT code, r²SCAN single point with band energies (18 atoms, 48 k-points, bands at 90 k-points): 24 s on 16 vCPUs (AMD EPYC).", "Our DFT code, r²SCAN single point with band energies (18 atoms, 48 k-points, bands at 4 k-points): 20 s on 4 vCPUs (AMD EPYC).", "Our DFT code, HSE06 single point with band energies (18 atoms, 32 k-points, bands at 1 k-point): 1.9 min on 32 vCPUs (Intel Xeon).", "Our DFT code, r²SCAN single point with band energies (18 atoms, 64 k-points, bands at 4 k-points): 21 s on 4 vCPUs (AMD EPYC).", "Our DFT code, r²SCAN DFPT Γ-point phonons, permittivity and Born charges with their ground state (18 atoms, 84 k-points, further k-points of its own for the field's response): 8.8 min on 16 vCPUs (Intel Xeon).", "pydefect, finite-size charge corrections, 19 runs: 2 to 4 s each on 4 vCPUs (AMD EPYC), summing to 51 s.", "Its runs, timed or not, include those on the perfect crystal, and any on an element, but not those behind its hull of competing phases."]}}